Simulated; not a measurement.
{"formula": "Sr5Np5O19", "space_group": "P1", "property": "Bader charges", "method": {"name": "r²SCAN+U (U = 1 eV on Np), with Bader's analysis of the density", "program": "our DFT code", "known_error": "In our tests on over 100 crystals, our DFT code's and VASP's mean charges of an element differed by 0.01 e in the median, and by about 0.3 e at most, in perchlorates, where our DFT code's match a calculation with all the electrons."}, "notes": ["Sites are numbered by element in the order of the structure's list, and are given only where an element's atoms differ by 0.05 e or more.", "A Bader charge is not an oxidation state: in a salt it's usually smaller, and in an alloy it also counts how the atoms share the space.", "Our own script averages the atoms' charges, and gives any maximum of the density on a bond between two like atoms of a non-metal or metalloid to those atoms.", "The values leave out spin–orbit coupling.", "The remaining notes are on the crystal's structure and ground state.", "The ground state's moments on neptunium are the spins alone, without the orbital moments that spin–orbit coupling brings. The real moments on neptunium, and their order, may be quite different, or they may vanish.", "With spin–orbit coupling a gap in r²SCAN+U is usually too narrow, so it needn't be nearer the real one than the gap without.", "r²SCAN+U can choose the wrong magnetic order, or give one to a crystal that really has none."], "caution": "The crystal's structure or ground state is in some doubt; see the notes after the results.", "structure": {"cell": {"a": 7.02, "b": 7.613, "c": 8.573, "alpha": 99.32, "beta": 98.08, "gamma": 107.83}, "sites": [["Sr", "1a", 0, 0, 0], ["Sr", "1a", 0.1728, 0.3894, 0.4111], ["Sr", "1a", 0.4002, 0.7972, 0.8195], ["Sr", "1a", 0.588, 0.1909, 0.2176], ["Sr", "1a", 0.7827, 0.5867, 0.6087], ["Np", "1a", 0.192, 0.8994, 0.4278], ["Np", "1a", 0.3918, 0.2949, 0.8122], ["Np", "1a", 0.5796, 0.692, 0.2121], ["Np", "1a", 0.7869, 0.091, 0.6108], ["Np", "1a", 0.9822, 0.4785, 0.0033], ["O", "1a", 0.0332, 0.6869, 0.8921], ["O", "1a", 0.0561, 0.2491, 0.8369], ["O", "1a", 0.1244, 0.1185, 0.5717], ["O", "1a", 0.1501, 0.7102, 0.5595], ["O", "1a", 0.1568, 0.6564, 0.2364], ["O", "1a", 0.2209, 0.0719, 0.2806], ["O", "1a", 0.3419, 0.547, 1.0025], ["O", "1a", 0.3622, 0.1079, 0.9496], ["O", "1a", 0.4262, 0.4849, 0.6799], ["O", "1a", 0.4577, 0.0549, 0.6414], ["O", "1a", 0.5106, 0.4948, 0.3386], ["O", "1a", 0.526, 0.9161, 0.3724], ["O", "1a", 0.661, 0.8864, 0.086], ["O", "1a", 0.7047, 0.5084, 0.0797], ["O", "1a", 0.7414, 0.3467, 0.7967], ["O", "1a", 0.749, 0.89, 0.7331], ["O", "1a", 0.8268, 0.2891, 0.4824], ["O", "1a", 0.8542, 0.8083, 0.3883], ["O", "1a", 0.9351, 0.2832, 0.1288]], "relaxed_in": "r²SCAN+U (U = 1 eV on Np)", "starting_structure": "a guess, made by putting other elements into another crystal's structure, and relaxing or resizing it with learned potentials"}, "values": {"mean_charges_e": {"Sr": 1.65, "Np": 2.8, "O": -1.17}, "charges_of_unlike_sites_e": {"Np1": 2.85, "Np2": 2.72, "Np3": 2.84, "Np4": 2.72, "Np5": 2.85, "O1": -1.14, "O2": -1.21, "O3": -1.16, "O4": -1.13, "O5": -1.15, "O6": -1.14, "O7": -1.18, "O8": -1.2, "O9": -1.17, "O10": -1.2, "O11": -1.17, "O12": -1.19, "O13": -1.16, "O14": -1.16, "O15": -1.16, "O16": -1.19, "O17": -1.21, "O18": -1.16, "O19": -1.13}, "mean_basin_volumes_Å3": {"Sr": 16.3, "Np": 14.4, "O": 14.1}}, "ground_state": {"method": "r²SCAN+U", "program": "our DFT code", "energy_above_hull_meV_per_atom": 23, "magnetic_order": "antiferromagnetic"}, "notes_on_the_results": {"notes": ["The remaining notes are on the crystal's structure and ground state.", "Learned potentials relaxed some other structures of this formula and put them higher, and DFT didn't calculate them, so one may still be lower.", "The ground state's band edges weren't searched for again with spin–orbit coupling, so its gap with that may be too wide."]}, "run_times": {"this_property": ["Our DFT code, r²SCAN+U single point with Bader charges (58 atoms, 64 k-points, spin-polarised): 37 min on 16 vCPUs (Intel Xeon)."]}}